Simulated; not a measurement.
{"formula": "Sr2AcPaP4", "space_group": "P2/m", "property": "Bader charges", "method": {"name": "r²SCAN+rVV10, with Bader's analysis of the density", "program": "our DFT code", "known_error": "In our tests on over 100 crystals, our DFT code's and VASP's mean charges of an element differed by 0.01 e in the median, and by about 0.3 e at most, in perchlorates, where our DFT code's match a calculation with all the electrons."}, "notes": ["A Bader charge is not an oxidation state: in a salt it's usually smaller, and in an alloy it also counts how the atoms share the space.", "Our own script averages the atoms' charges, and gives any maximum of the density on a bond between two like atoms of a non-metal or metalloid to those atoms.", "The values leave out spin–orbit coupling.", "The remaining notes are on the crystal's structure and ground state.", "Few compounds of Pa have been made, so a missing competing phase is likelier than usual."], "caution": "The crystal's structure or ground state is in some doubt; see the notes after the results.", "values": {"mean_charges_e": {"Sr": 1.44, "Ac": 1.84, "Pa": 2.03, "P": -1.69}, "mean_basin_volumes_Å3": {"Sr": 19.9, "Ac": 25.0, "Pa": 21.2, "P": 34.3}}, "structure": {"cell": {"a": 7.412, "b": 4.285, "c": 7.444, "beta": 109.36}, "sites": [["Sr", "1a", 0, 0, 0], ["Sr", "1f", 0, 0.5, 0.5], ["Ac", "1e", 0.5, 0.5, 0], ["Pa", "1g", 0.5, 0, 0.5], ["P", "2m", 0.2728, 0, 0.7289], ["P", "2n", 0.2805, 0.5, 0.2811]], "relaxed_in": "r²SCAN+rVV10", "starting_structure": "a calculated one from the Alexandria database"}, "ground_state": {"method": "r²SCAN+rVV10", "program": "our DFT code", "energy_above_hull_meV_per_atom": 42, "magnetic_order": "none"}, "notes_on_the_results": {"notes": ["The remaining notes are on the crystal's structure and ground state.", "At its size, the gap in r²SCAN+rVV10 is typically 20 to 40% too narrow, by our tests, and can be under half the real one."]}, "run_times": {"this_property": ["Our DFT code, r²SCAN+rVV10 single point with Bader charges (8 atoms, 168 k-points): 70 s on 4 vCPUs (Intel Xeon)."]}}